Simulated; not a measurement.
{"formula": "Gd3Mg3InGa2", "space_group": "P-62m", "property": "plasma frequency and Fermi velocity", "method": {"name": "r²SCAN", "program": "The DFT code and BoltzTraP2 26.3.1", "known_error": "In our tests on 28 metals, its plasma frequencies missed the measured ones by 13% in the median and were mostly too high, most of all in the magnets Fe and FeSn, at 1.7 and 2.6 times the measured."}, "notes": ["BoltzTraP2 interpolated the bands from 612 irreducible k-points. The sums over the Fermi surface are at 300 K, without spin–orbit coupling. The plasma frequency is Drude's, unscreened. All electrons are taken to have one mean free path λ, which isn't calculated. Correlations that make electrons heavier are left out.", "These are the figures of the magnetic order that is given, and can change much with that order.", "The remaining notes are on the crystal's structure and ground state.", "r²SCAN can choose the wrong magnetic order in a metal."], "caution": "Some of these results are doubtful; see the notes after them.", "structure": {"cell": {"a": 7.37, "c": 4.569}, "sites": [["Gd", "3f", 0.4369, 0, 0], ["Mg", "3g", 0.7512, 0, 0.5], ["In", "1a", 0, 0, 0], ["Ga", "2d", "1/3", "2/3", 0.5]], "relaxed_in": "r²SCAN", "starting_structure": "a calculated one from the Open Quantum Materials Database"}, "values": {"plasma_frequency_eV": 1.26, "rms_fermi_velocity_1e5_m_per_s": 3.55, "resistivity_times_mean_free_path_1e-16_ohm_m2": 114, "lowest_plasma_frequency_eV": 0.91, "highest_plasma_frequency_eV": 1.76, "resistivity_times_mean_free_path_along_best_axis_1e-16_ohm_m2": 62.1, "resistivity_times_mean_free_path_along_worst_axis_1e-16_ohm_m2": 198}, "ground_state": {"method": "r²SCAN", "program": "dft", "energy_above_hull_meV_per_atom": 0, "magnetic_order": "antiferromagnetic"}, "notes_on_the_results": {"notes": ["The plasma frequency is 0.91 eV in the ab plane and 1.76 along c, with a root mean square of 1.26. On their own k-mesh, these sums have 0.11 states per eV and atom at the Fermi level.", "The resistivity times λ is 198 × 10⁻¹⁶ Ω m² in the ab plane and 62.1 along c, with a harmonic mean of 114.", "In this method it has few carriers, whose number rests on a slight overlap of the bands, so these figures are only rough."]}, "run_times": {"this_property": ["r²SCAN single point with band energies, 7 runs (18 atoms, 264 k-points, spin-polarised): from 86 s (bands at 42 k-points) to 11 min (bands at 320 k-points) on 16 vCPUs, summing to 27 min.", "BoltzTraP2, band interpolation and Boltzmann transport, 4 runs (18 atoms, 16 bands): from 2 s (42 irreducible k-points) to 3 s (612 irreducible k-points) on 4 vCPUs (AMD EPYC), summing to 10 s.", "Together these used 7.2 vCPU-hours."]}}